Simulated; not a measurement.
{"formula": "ScVF7", "space_group": "Cmcm", "property": "electronic permittivity and Born charges", "method": {"name": "HSE06 perturbation theory, with the ions held, on the structure from r²SCAN+U (U = 1 eV on V), in its magnetic order and averaged over that order's domains", "program": "dft", "known_error": "In our tests of HSE06 on 15 magnetic insulators, beside four in which it gave no value or didn't finish, the electronic permittivity was typically 6% from the measured one, and no crystal's mean error was much over 10%, except in two compounds of Eu, whose values were 20 and 51% too high."}, "notes": ["The indices and the reflectance, at normal incidence, hold well below the gap and above the vibrations, and the polarisability is by Clausius and Mossotti's relation. A single permittivity is a mean over directions, and the single index and the reflectance follow from the mean electronic permittivity. The principal indices are listed lowest first, and the birefringence is their spread.", "Tensors have x along a and y in the plane of a and b, and a Born tensor is that of the atom at its site's listed position, with a row for each direction of the field. An element's sites are numbered in the structure's order.", "The remaining notes are on the crystal's structure and ground state.", "In our tests on five chlorides and bromides, the gap in r²SCAN with a U was up to 1.5 eV too narrow. We have tested no fluoride, whose gap may be several eV too narrow.", "r²SCAN+U can choose the wrong magnetic order, or give one to a crystal that really has none.", "A U can give moments to a compound with one d electron that really has none, as it does the metal SrVO₃, and VO₂, whose ions really pair."], "caution": "Some of these results are doubtful; see the notes after them.", "structure": {"cell": {"a": 5.653, "b": 15.289, "c": 5.296}, "sites": [["Sc", "4c", 0, 0.1009, 0.25], ["V", "4c", 0, 0.3652, 0.25], ["F", "4a", 0, 0, 0], ["F", "4c", 0, 0.2466, 0.25], ["F", "4c", 0, 0.4788, 0.25], ["F", "16h", 0.2359, 0.3624, 0.5007]], "relaxed_in": "r²SCAN+U (U = 1 eV on V)", "starting_structure": "a guess, made by putting other elements into another crystal's structure, and relaxing or resizing it with learned potentials"}, "values": {"electronic_permittivity": 2.49, "refractive_index": 1.58, "principal_refractive_indices": [1.561, 1.578, 1.59], "birefringence": 0.029, "reflectance_below_the_gap": 0.05, "electronic_polarisability_Å3_per_formula_unit": 9.05, "electronic_permittivity_tensor": [[2.44, 0, 0], [0, 2.53, 0], [0, 0, 2.49]], "born_charges_e": [{"site": "Sc", "mean": 4.26, "tensor": [[4.13, 0, 0], [0, 4.1, 0], [0, 0, 4.55]]}, {"site": "V", "mean": 4.63, "tensor": [[4.5, 0, 0], [0, 4.9, 0], [0, 0, 4.48]]}, {"site": "F1", "mean": -1.26, "tensor": [[-0.75, 0, 0], [0, -1.6, -0.78], [0, -0.76, -1.44]]}, {"site": "F2", "mean": -1.36, "tensor": [[-0.64, 0, 0], [0, -2.83, 0], [0, 0, -0.62]]}, {"site": "F3", "mean": -1.02, "tensor": [[-0.57, 0, 0], [0, -1.93, 0], [0, 0, -0.55]]}, {"site": "F4", "mean": -1.31, "tensor": [[-1.67, -0.16, -1.05], [-0.1, -0.66, -0.1], [-1.09, -0.14, -1.6]]}]}, "ground_state": {"method": "r²SCAN+U", "program": "dft", "energy_above_hull_meV_per_atom": 0, "magnetic_order": "antiferromagnetic"}, "notes_on_the_results": {"notes": ["The structure's stability wasn't tested in HSE06. In r²SCAN+U a vibration at Γ is imaginary, at 31i cm⁻¹.", "The remaining notes are on the crystal's structure and ground state.", "The crystal's relaxation began in space group P2_1/m with 18 atoms in the primitive cell, and ended within 0.03 Å of the higher symmetry of space group Cmcm."]}, "run_times": {"this_property": ["HSE06 single point (36 atoms, 12 k-points, spin-polarised): 8.2 min on 16 vCPUs (AMD EPYC).", "HSE06 DFPT permittivity and Born charges with their ground state (36 atoms, 12 k-points, further k-points of its own for the field's response, spin-polarised): 31 min on 32 vCPUs (Intel Xeon).", "Together these used 19 vCPU-hours."]}}